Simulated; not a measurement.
{"formula": "Ag9ZnIn2", "space_group": "P4/mmm", "property": "electric field gradients and quadrupole couplings", "method": {"name": "r²SCAN", "program": "dft", "known_error": "In our tests on 74 crystals, 83 quadrupole couplings of various elements lay typically 10% from the measured ones, and within 25% four times in five, though small ones can be far off."}, "notes": ["The gradients are for atoms at rest. Vzz is the tensor's principal value of largest size. A coupling is the size of eQVzz/h, for the isotope's tabulated quadrupole moment Q (Stone, IAEA, INDC(NDS)-0833, 2021). A site's number counts its element's sites in the structure's order.", "Spin–orbit coupling is left out, which can move the gradients at and beside In. In our tests it moved some heavy elements' by next to nothing, and Bi's in Bi₂Se₃ by over half."], "caution": "Some of these results are doubtful; see the notes after them.", "structure": {"cell": {"a": 4.171, "c": 12.234}, "sites": [["Ag", "1a", 0, 0, 0], ["Ag", "2e", 0, 0.5, 0.5], ["Ag", "2g", 0, 0, 0.3277], ["Ag", "4i", 0, 0.5, 0.1569], ["Zn", "1c", 0.5, 0.5, 0], ["In", "2h", 0.5, 0.5, 0.3289]], "relaxed_in": "r²SCAN", "starting_structure": "a calculated one from the Alexandria database"}, "values": {"sites": {"Ag1": {"Vzz_1e21_V_per_m2": -2.28, "asymmetry": 0.0}, "Ag2": {"Vzz_1e21_V_per_m2": -2.96, "asymmetry": 0.03}, "Ag3": {"Vzz_1e21_V_per_m2": -2.88, "asymmetry": 0.0}, "Ag4": {"Vzz_1e21_V_per_m2": -3.55, "asymmetry": 0.11}, "Zn": {"Vzz_1e21_V_per_m2": 0.72, "asymmetry": 0.0, "isotope": "67Zn", "quadrupole_coupling_size_MHz": 2.13, "highest_NQR_line_MHz": 0.639}, "In": {"Vzz_1e21_V_per_m2": 0.12, "asymmetry": 0.0, "Vzz_axis": "along c", "isotope": "115In", "quadrupole_coupling_size_MHz": 2.26, "highest_NQR_line_MHz": 0.377}}}, "ground_state": {"method": "r²SCAN", "program": "dft", "energy_above_hull_meV_per_atom": 17, "magnetic_order": "none"}, "notes_on_the_results": {"notes": ["At In, a coarser mesh of k-points changes the gradient by 17%.", "By Löwdin's projections, In's p orbital along the axis of Vzz holds 0.92 electrons, and the two across it 0.88 each on average. These counts move charge from anions to cations, so they compare only between sites with like neighbours, and to about 0.03 electron. In our tests an imbalance of under 0.2 electron followed the gradient poorly.", "At Ag1, Ag2, Ag3, Ag4 and Zn, a coarser mesh of k-points may change the gradient by up to a quarter, or by 0.04 × 10²¹ V/m² where it is small."]}, "run_times": {"this_property": ["r²SCAN single point with electric field gradients (12 atoms, 864 k-points): 11 s on 16 vCPUs (AMD EPYC).", "r²SCAN single point with electric field gradients (12 atoms, 432 k-points): 31 s on 4 vCPUs (Intel Xeon).", "r²SCAN single point (12 atoms, 432 k-points): 41 s on 4 vCPUs (Intel Xeon).", "Together these used 7.7 vCPU-minutes."]}}